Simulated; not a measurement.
{"formula": "Sr7Bi3O2", "space_group": "I4/mmm", "property": "phonon-limited electrical resistivity", "method": {"name": "Harmonic phonons and their coupling to the electrons by linear response in PBEsol, with spin–orbit coupling, and then the Boltzmann equation, whose result our own script scales to the converged plasma energy", "program": "dft", "known_error": "In our tests on 16 heavy metals it gave 0.6 to 1.3 times the measured resistivities, and typically 0.85 times."}, "notes": ["The mesh of phonons stands for a supercell 15 Å wide. The electrons' smearing of 0.4 eV, with which the phonons were calculated, can hide a weak charge-density wave. For the sums over the Fermi surface, the phonons and their coupling were interpolated onto a much denser mesh.", "The resistivity that is given without an axis is the inverse of the conductivity's mean over directions, the mean free path is a mean too, and the plasma energy a root mean square.", "In our tests on 19 superconductors, which were without spin–orbit coupling, λ in PBEsol missed the value inferred from experiment by a factor of 1.4 on average.", "It's in PBEsol since we don't run r²SCAN's linear response with spin–orbit coupling."], "caution": "Some of these results are doubtful; see the notes after them.", "structure": {"cell": {"a": 5.038, "c": 28.02}, "sites": [["Sr", "2a", 0, 0, 0], ["Sr", "4e", 0, 0, 0.2003], ["Sr", "8g", 0, 0.5, 0.0941], ["Bi", "2b", 0, 0, 0.5], ["Bi", "4e", 0, 0, 0.3207], ["O", "4e", 0, 0, 0.09]], "relaxed_in": "r²SCAN+rVV10", "starting_structure": "a calculated one from the Alexandria database"}, "values": {"resistivity_300K_microohm_cm": 88, "resistivity_by_axis_300K_microohm_cm": {"a": 71, "c": 170}, "resistivity_rise_300K_percent_per_K": 0.35, "resistivity_77K_microohm_cm": 18, "resistivity_of_8nm_wire_along_best_of_three_axes_300K_microohm_cm": 110, "current_weighted_mean_free_path_300K_nm": 6.3, "drude_lifetime_300K_fs": 15, "electronic_thermal_conductivity_by_wiedemann_franz_300K_W_per_m_K": 8.3, "plasma_energy_eV": 1.9, "plasma_energy_by_axis_eV": {"a": 2.2, "c": 1.4}, "root_mean_square_fermi_speed_1e6_m_per_s": 0.34, "states_of_both_spins_at_fermi_level_per_eV_per_atom": 0.37, "electron_phonon_coupling_lambda": 0.28, "transport_electron_phonon_coupling": 0.31, "phonon_energy_below_which_half_of_the_transport_coupling_lies_meV": 9.1, "phonon_energy_below_which_half_of_the_resistivity_at_77K_lies_meV": 8.3}, "ground_state": {"method": "r²SCAN+rVV10", "program": "dft", "energy_above_hull_meV_per_atom": 54, "magnetic_order": "none"}, "notes_on_the_results": {"notes": ["The values aren't for the structure given, but for the one to which it relaxes again in PBEsol without dispersion forces or spin–orbit coupling, where its volume is 1.2% smaller.", "In μΩ cm, the resistivity is 1207 times the transport coupling, λ_tr, over the square of the plasma energy in eV, times 0.98 for how fully 300 K excites the phonons, and times 0.92 for the rest: the current favours the states that scatter least, and the bands change within kT of the Fermi level. The rise with temperature and the value at 77 K are by Ziman's formula, which at 77 K lay 10 to 80% above the full Boltzmann equation in our tests.", "The wire is a square one along a, the best of three directions at right angles, whose walls scatter every electron diffusely. Wires in other directions may differ: in our two tests on cubic metals, they gave up to 7% more in NiAl, and about twice as much in ReO₃.", "The mean free path isn't scaled to the converged plasma energy, and its convergence with the mesh for the Fermi surface wasn't checked. With an eighth of the points on the mesh for the Fermi surface, the resistivity comes out 2% lower, and changes by up to 2% along single directions, and the wire's differs by 2%. The density of states on the mesh for the Fermi surface is 3% above the converged one, so λ is probably about as much too high. The figure that is given for the states at the Fermi level is the converged one, and not the mesh's. The phonons' own mesh wasn't refined. The phonons were calculated directly at none of the wavevectors that would double the primitive cell, so an instability there could be missed."]}, "run_times": {"this_property": ["PBEsol single point, 2 runs (12 atoms): 6 s (25 k-points) and 18 s (256 k-points) on 4 vCPUs (Intel Xeon).", "PBEsol relaxation (12 atoms, 128 k-points, 6 steps): 31 s on 4 vCPUs (AMD EPYC 7R13).", "PBEsol+SOC DFPT electron–phonon coupling with its ground state, Boltzmann resistivity and Eliashberg equations (12 atoms, 72 k-points, 9-point q-mesh, 1,944-point fine k- and q-mesh): 64 min on 60 vCPUs (Intel Xeon).", "Together these used 64 vCPU-hours."]}}